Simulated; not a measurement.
{"formula": "C8H7NO2", "space_group": "P2_1", "property": "band gap", "method": {"name": "HSE06, without phonons or spin–orbit coupling, but for the values that name the coupling", "program": "dft", "known_error": ""}, "notes": ["HSE06's band edges were sought on its k-mesh, at points where the ground state's bands lie at or near their edges, and where its own levels pointed to a narrower gap. So a place that symmetry doesn't fix is usually taken from those bands, and is only rough.", "Coordinates of k are in the reciprocal axes of the conventional cell."], "caution": "The crystal's structure or ground state is in some doubt; see the notes after the results.", "values": {"band_gap_eV": 3.51, "gap_type": "indirect", "valence_top_at": "zone-boundary point k = (0.5, 0, 0)", "conduction_bottom_at": "near k = (0.5, 0.33, −0.5)", "least_direct_gap_eV": 3.57, "least_direct_gap_at": "near k = (0.5, 0.26, −0.28)", "band_gap_with_spin_orbit_eV": 3.51}, "structure": {"cell": {"a": 3.824, "b": 7.029, "c": 12.23, "beta": 95.45}, "sites": [["C", "2a", 0.0445, 0, 0.1627], ["C", "2a", 0.021, 0.2605, 0.2928], ["C", "2a", 0.1299, 0.6379, 0.6365], ["C", "2a", 0.1116, 0.1907, 0.1918], ["C", "2a", 0.1069, 0.3808, 0.7663], ["C", "2a", 0.1948, 0.4474, 0.6646], ["C", "2a", 0.3609, 0.3231, 0.5897], ["C", "2a", 0.3958, 0.4796, 0.131], ["H", "2a", 0.1192, 0.9489, 0.0845], ["H", "2a", 0.0664, 0.4074, 0.3169], ["H", "2a", 0.2021, 0.6889, 0.558], ["H", "2a", 0.161, 0.2344, 0.7891], ["H", "2a", 0.3245, 0.2354, 0.0451], ["H", "2a", 0.3598, 0.5447, 0.2108], ["H", "2a", 0.4167, 0.3912, 0.5115], ["O", "2a", 0.4505, 0.0623, 0.9389], ["O", "2a", 0.5622, 0.6562, 0.3915], ["N", "2a", 0.2689, 0.3016, 0.1158]], "relaxed_in": "r²SCAN+rVV10", "starting_structure": "a measured one from the Crystallography Open Database"}, "ground_state": {"method": "r²SCAN+rVV10", "program": "dft", "energy_above_hull_meV_per_atom": 213, "band_gap_eV": 2.8, "magnetic_order": "none"}, "notes_on_the_results": {"notes": ["Spin–orbit coupling doesn't change the gap in r²SCAN on this structure, and so is taken not to change HSE06's.", "The remaining notes are on the crystal's structure and ground state.", "The crystal's relaxation moved far from the starting structure.", "Its volume ends 8% smaller and its cell's a ends 13% shorter than in the measured structure from which it began. The calculation leaves out thermal and zero-point expansion."]}, "run_times": {"this_property": ["HSE06 single point with band energies (36 atoms, 36 k-points, bands at 8 k-points): 32 s on 16 vCPUs (AMD EPYC).", "r²SCAN single point (36 atoms, 36 k-points): 10 s on 4 vCPUs (AMD EPYC).", "r²SCAN single point (36 atoms, 120 k-points): 10 s on 16 vCPUs (AMD EPYC).", "r²SCAN single point with band energies, 3 runs (36 atoms, 36 k-points): from 8 s (bands at 26 k-points) to 17 s (bands at 94 k-points) on 16 vCPUs, summing to 37 s.", "r²SCAN+SOC single point with band energies (36 atoms, 36 k-points, with a search for the band edges over many further k-points): 60 s on 16 vCPUs (Intel Xeon).", "Together these used 38 vCPU-minutes.", "Of these, the runs added for a study of the band edges with spin–orbit coupling (methods run: r²SCAN, r²SCAN+SOC) used 29 vCPU-minutes.", "A calculation may also rest on runs that weren't added for it."]}}